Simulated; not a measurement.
{"formula": "ZrNi4Sb", "space_group": "F-43m", "property": "relaxed structure and formation energy", "method": {"name": "r²SCAN", "program": "dft", "known_error": "On magnetic metals in our tests, it missed measured formation enthalpies by 0.08 eV per atom and volumes by 2% on average. Its competing phases and elements may have used any of our builds. Put on one zero, their energies agreed within 0.13 meV per atom in nine of ten, but about one magnetic run in fifty ended in another state."}, "notes": ["A learned potential took the relaxation's first steps, and DFT finished it. No distortion of lower symmetry was looked for, except any that an order of spins or orbitals brings, so the crystal may be unstable against one.", "The values with spin–orbit coupling rest on a further run, with no atom moved and the spins started along c. All the others leave it out.", "The hull is built from a list of measured and predicted phases of these elements, in the same method. Most of those were relaxed by a learned potential and then loosely by DFT, which in a few left the potential's cell as it was.", "In our tests the cohesive energies of 22 transition metals missed by 0.4 eV per atom on average, and a compound carries its elements' errors in proportion.", "The states at the Fermi level are averaged over about 0.1 eV.", "The formation energy is relative to ω-Zr (lower in r²SCAN than its usual form), ferromagnetic fcc Ni and rhombohedral Sb.", "Our list of phases has no other structure of this formula, so none was compared.", "r²SCAN can give a metal moments that are too large, or that the real one lacks, and can choose the wrong order."], "structure": {"cell": {"a": 6.883}, "sites": [["Zr", "4a", 0, 0, 0], ["Ni", "16e", 0.6256, 0.6256, 0.6256], ["Sb", "4c", 0.25, 0.25, 0.25]], "relaxed_in": "r²SCAN", "before_relaxation": {"source": "a calculated one from the Alexandria database", "space_group": "F-43m", "cell": {"a": 6.952}, "sites": [["Zr", "4a", 0, 0, 0], ["Ni", "16e", 0.6257, 0.6257, 0.6257], ["Sb", "4c", 0.25, 0.25, 0.25]]}}, "values": {"formation_energy_eV_per_atom": -0.327, "energy_above_hull_meV_per_atom": 84, "cohesive_energy_eV_per_atom": 4.8, "band_gap_eV": 0.0, "states_at_fermi_level_per_eV_per_atom": 0.18, "unenhanced_sommerfeld_coefficient_mJ_per_K2_per_mol_of_atoms": 0.43, "density_g_per_cm3": 9.12, "volume_Å3_per_atom": 13.59, "magnetic_order": "ferromagnetic", "kind_of_order_is_decided_in_this_method": true, "net_moment_μB_per_formula_unit": 1.1, "formation_energy_with_spin_orbit_eV_per_atom": -0.324, "band_gap_with_spin_orbit_eV": 0.0, "states_at_fermi_level_with_spin_orbit_per_eV_per_atom": 0.2, "dimensions_of_bonding": 3, "is_polar": false, "nearest_neighbours_Å": {"Ni–Ni": 2.42, "Zr–Ni": 2.85, "Ni–Sb": 2.86}, "neighbours": {"Zr": "12 Ni at 2.85 Å and 4 Sb at 2.98 Å", "Ni": "6 Ni (3 at 2.42 and 3 at 2.45 Å), 3 Zr at 2.85 Å and 3 Sb at 2.86 Å [icosahedron]", "Sb": "12 Ni at 2.86 Å and 4 Zr at 2.98 Å"}, "lowest_mixture_of_other_formulas": [{"formula": "Zr3Ni4Sb4", "space_group": "I-42m", "share_of_atoms": 0.458, "formation_energy_eV_per_atom": -0.731, "structure_is_from": "OQMD"}, {"formula": "Ni", "share_of_atoms": 0.292}, {"formula": "ZrNi5", "space_group": "F-43m", "share_of_atoms": 0.25, "formation_energy_eV_per_atom": -0.302, "structure_is_from": "the Materials Project"}], "energy_above_that_mixture_meV_per_atom": 84}, "notes_on_the_results": {"notes": ["Its electrons could fill whole bands, but these overlap the next by at least 0.89 eV."]}, "run_times": {"relaxation_and_ground_state": ["The learned potential PET-OMat, first guess at the structure, which DFT may not use (6 atoms): 10 s on 4 vCPUs (AMD EPYC).", "r²SCAN single point, 10 runs: from 11 s (6 atoms, 5×5×5 k-mesh, spin-polarised) to 78 s (12 atoms, 216 k-points, spin-polarised, light settings) on 4 vCPUs (Intel Xeon), summing to 5.6 min.", "r²SCAN single point (12 atoms, 500 k-points, spin-polarised): 8 s on 16 vCPUs (AMD EPYC).", "r²SCAN relaxation (6 atoms, 8×8×8 k-mesh, spin-polarised, 5 steps): 25 s on 4 vCPUs (Intel Xeon).", "r²SCAN single point, 2 runs (12 atoms, spin-polarised, light settings): 70 s (256 k-points) and 3.6 min (216 k-points) on 4 vCPUs (Intel Xeon).", "r²SCAN single point with band energies (6 atoms, 10×10×10 k-mesh, bands at 108 k-points, spin-polarised): 48 s on 4 vCPUs (Intel Xeon).", "r²SCAN single point with density of states (6 atoms, 6×6×6 k-mesh, 12×12×12 k-mesh for the density of states, spin-polarised): 28 s on 4 vCPUs (Intel Xeon).", "r²SCAN+SOC single point with density of states (6 atoms, 6×6×6 k-mesh, 12×12×12 k-mesh for the density of states): 36 s on 16 vCPUs (Intel Xeon).", "Together these used 60 vCPU-minutes."]}}